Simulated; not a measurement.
{"formula": "Sc2S", "space_group": "Pnma", "property": "magnetic ground state among collinear orders", "method": {"name": "r²SCAN", "program": "dft", "known_error": "On metals with no moment on V to Ni or in an f shell in our tests, it told rightly whether a magnet has a net moment or is an antiferromagnet in 4 of 7, gave moments to 7 of 18 that have no magnetic order, and made weak magnets' moments several times too large. Its competing phases and elements may have used any of our builds. Put on one zero, their energies agreed within 0.13 meV per atom in nine of ten, but about one magnetic run in fifty ended in another state."}, "notes": ["The moments are spins alone, and a site's is that within a sphere whose radius is about 0.4 of its atom's shortest bond.", "A label such as Sc1 counts that element's sites, in the structure's order.", "The polarisation is averaged over about 0.1 eV."], "caution": "Some of these results are doubtful; see the notes after them.", "structure": {"cell": {"a": 19.211, "b": 3.548, "c": 9.919}, "sites": [["Sc", "4c", 0.0169, 0.25, 0.1176], ["Sc", "4c", 0.1124, 0.25, 0.8417], ["Sc", "4c", 0.159, 0.25, 0.5449], ["Sc", "4c", 0.2579, 0.25, 0.2827], ["Sc", "4c", 0.349, 0.25, 0.5922], ["Sc", "4c", 0.4661, 0.25, 0.8838], ["S", "4c", 0.123, 0.25, 0.2906], ["S", "4c", 0.2404, 0.25, 0.9917], ["S", "4c", 0.4339, 0.25, 0.1429]], "relaxed_in": "r²SCAN", "starting_structure": "a guess, made by putting other elements into another crystal's structure, and relaxing or resizing it with learned potentials"}, "values": {"magnetic_order": "ferromagnetic", "kind_of_order_is_decided_in_this_method": false, "net_moment_μB_per_formula_unit": 0.42, "magnetisation_T": 0.088, "site_moments_μB": {"Sc1": 0.21, "Sc2": 0.11, "Sc3": 0.13, "Sc4": 0.12, "Sc5": 0.07}, "spin_polarisation_at_fermi_level_percent": 6, "list_of_orders": [{"order": "parallel spins", "energy_meV_per_magnetic_atom": 0}, {"order": "spins opposed in none of the Sc1–Sc1 pairs at 7.82 Å and half at 9.96 Å", "energy_meV_per_magnetic_atom": 1.2}, {"order": "parallel spins on Sc1 with the smaller Sc1 opposed (0.2 μB on only half of the Sc)", "energy_meV_per_magnetic_atom": 2.6}, {"order": "spins opposed in none of the Sc1–Sc1 pairs at 7.82 Å and all at 9.96 Å", "energy_meV_per_magnetic_atom": 2.6}]}, "ground_state": {"method": "r²SCAN", "program": "dft", "energy_above_hull_meV_per_atom": 81}, "notes_on_the_results": {"notes": ["By their coarse meshes of k-points, the list's energies can be several meV off.", "Another structure of this formula, one from OQMD in space group P4/nmm, lies 61 meV per atom below the crystal.", "The magnetic order is undecided, since the lowest states are too close to rank with confidence. One of them has opposed spins and no net moment, and the values are for another. The pairs that S bridges at over 140° are Sc–S–Sc at 5.04 Å (145°). DFT often gives a metal weak moments that the real one lacks, so this one's may not be real.", "This is the lowest state found from 14 collinear starts. The list's distances and energies, per magnetic atom, are from rougher runs with fewer k-points, on the structure relaxed from parallel spins. With the full k-points, and relaxed only where that promised a gain, the best other state lies 1.2 meV per magnetic atom higher. The list leaves out the state without moments, which lies at +6.3. The atoms that count as magnetic here are 2/3 of the Sc."]}}